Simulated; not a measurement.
{"formula": "MgNi2O4", "space_group": "I4_1/amd", "property": "lattice thermal conductivity", "of": {"temperature_K": 600}, "method": {"name": "the phonons' Boltzmann equation with three-phonon, four-phonon and isotope scattering but none by spins, and wave-like tunnelling between branches, on forces from r²SCAN+U", "program": "The DFT code, phono3py 4.13 and FourPhonon 1.3, with our own scripts for the force constants", "known_error": "In our test of r²SCAN near 300 K on 44 crystals that are bonded in three dimensions, it lay typically 13% above single crystals' measured values and 50% above polycrystals', and one in ten was off by a factor of 2. None of those was a metal or a magnet, or held hydrogen."}, "notes": ["The crystal is taken as perfectly ordered, and any mixing of its elements on one kind of site, as in a solid solution, would usually lower the conductivity, and greatly if their masses differ widely.", "The conductivity is a mean over directions, for the perfect lattice as it is at 0 K, whether or not that survives to this temperature.", "The force constants were fitted to the forces in 72 randomly displaced supercells, without the long-range forces of Born charges, for which the crystal's gap in r²SCAN+U is too narrow.", "The forces are those of the ferromagnetic state that was calculated, at 0 K. Heat that the spins carry is left out, and so is their scattering of phonons. That scattering would lower the lattice's part, above all where the spins are disordered. In our test at 300 K, MnF₂, MnO and MnTe, and NiO and Fe₂O₃ with a U, came out at 0.7 to 1.4 times their measured conductivities, but Cr₂O₃ at 3.4 times.", "The strongest bonds set the cubic forces' share, which says little of a loosely held atom.", "The carriers' medians are weighted by the heat that each mode carries, and that of the free path needn't be the product of the other two. These medians follow whichever modes still carry the heat, so more scattering can raise them.", "Branches are counted from the lowest at each wavevector.", "The phonons' mesh has 490 wavevectors, and a listed mode's share of the heat is that of all its equivalent wavevectors together. The modes nearest Γ also stand for the longer waves that the mesh misses, so their shares, and those of the lowest frequencies, depend on the mesh.", "Tunnelling between branches is in the conductivity, and is left out of the shares of the heat and of the medians.", "The grains' walls are taken to scatter every phonon. The values by axis within one grain have the bulk crystal's tunnelling.", "The heat capacity and the diffusivity too are the vibrations' alone.", "Wavevectors q are in the reciprocal axes of the conventional cell.", "The remaining notes are on the crystal's structure and ground state.", "In our tests on oxides, the gap in r²SCAN with a U missed measured ones by 0.5 eV on average, and was about as often too wide as too narrow.", "r²SCAN+U can choose the wrong magnetic order, or give one to a crystal that really has none."], "values": {"conductivity_W_per_m_K": 10, "conductivity_by_axis_W_per_m_K": {"a": 11, "b": 11, "c": 8.3}, "isotopically_pure_conductivity_W_per_m_K": 10, "conductivity_in_100_nm_grains_W_per_m_K": 7.2, "conductivity_by_axis_within_one_100_nm_grain_W_per_m_K": {"a": 8.3, "b": 8.3, "c": 5.1}, "frequency_below_which_heat_is_carried_in_100_nm_grains_cm-1": {"50%": 114, "90%": 355}, "percent_of_heat_by_the_lowest_three_branches_in_100_nm_grains": 70, "lattice_thermal_diffusivity_mm2_per_s": 2.7, "isochoric_heat_capacity_MJ_per_m3_K": 3.81, "heat_carriers": {"median_free_path_nm": 29, "median_speed_km_per_s": 4.0, "median_lifetime_ps": 6.6, "percent_of_heat_capacity_that_carries_half_the_heat": 0.98}, "frequency_below_which_heat_is_carried_cm-1": {"50%": 86, "90%": 309}, "percent_of_heat_by_frequency_cm-1": {"0 to 50": 18, "50 to 100": 41, "100 to 150": 17, "150 to 200": 7, "200 to 250": 5, "250 to 300": 2, "300 to 350": 3, "350 to 400": 2, "400 to 450": 1, "over 450": 4}, "percent_of_heat_by_branch": {"1": 25, "2": 34, "3": 20, "4": 1, "5": 2, "6": 3, "7 to 42": 15}, "modes_that_carry_the_most_heat": [{"branch": 3, "at": "q = (1/7, 0, 0)", "equivalent_wavevectors": 4, "frequency_cm-1": 65, "speed_km_per_s": 7.5, "lifetime_ps": 18, "percent_of_heat": 5.1}, {"branch": 2, "at": "q = (1/7, 0, 0)", "equivalent_wavevectors": 4, "frequency_cm-1": 36, "speed_km_per_s": 4.2, "lifetime_ps": 48, "percent_of_heat": 4.2}, {"branch": 1, "at": "q = (1/7, 0, 1/5)", "equivalent_wavevectors": 8, "frequency_cm-1": 38, "speed_km_per_s": 3.7, "lifetime_ps": 35, "percent_of_heat": 3.8}, {"branch": 3, "at": "q = (1/7, 0, 1/5)", "equivalent_wavevectors": 8, "frequency_cm-1": 86, "speed_km_per_s": 7.2, "lifetime_ps": 7.7, "percent_of_heat": 3.2}, {"branch": 2, "at": "q = (1/7, 1/7, 1/5)", "equivalent_wavevectors": 8, "frequency_cm-1": 65, "speed_km_per_s": 4.5, "lifetime_ps": 21, "percent_of_heat": 3.1}, {"branch": 2, "at": "q = (0, 0, 1/5)", "equivalent_wavevectors": 2, "frequency_cm-1": 32, "speed_km_per_s": 4.2, "lifetime_ps": 76, "percent_of_heat": 2.8}, {"branch": 1, "at": "q = (0, 0, 1/5)", "equivalent_wavevectors": 2, "frequency_cm-1": 32, "speed_km_per_s": 4.2, "lifetime_ps": 76, "percent_of_heat": 2.8}, {"branch": 2, "at": "q = (1/7, 1/7, 0)", "equivalent_wavevectors": 4, "frequency_cm-1": 56, "speed_km_per_s": 4.6, "lifetime_ps": 23, "percent_of_heat": 2.0}], "heat_capacity_weighted_anharmonic_linewidth_percent_of_frequency": 2.1, "cubic_forces_at_classical_thermal_displacements_percent_of_harmonic": 22, "four_phonon_percent_of_heat_carrying_phonons_scattering": 5, "tunnelling_percent_of_conductivity": 7}, "structure": {"origin_choice": 2, "cell": {"a": 5.611, "c": 8.863}, "sites": [["Mg", "4a", 0, 0.75, 0.125], ["Ni", "8d", 0, 0, 0.5], ["O", "16h", 0, 0.0248, 0.2615]], "relaxed_in": "r²SCAN+U (U = 2.4 eV on Ni)", "starting_structure": "a calculated one from the Materials Project"}, "ground_state": {"method": "r²SCAN+U", "program": "dft", "energy_above_hull_meV_per_atom": 37, "magnetic_order": "ferromagnetic"}, "notes_on_the_results": {"notes": ["The conductivity would be 5% higher without four-phonon scattering, and unchanged in the relaxation-time approximation.", "Our own correction for the longest sound waves, which phono3py's mesh samples poorly, gives 13% of the conductivity.", "Tunnelling isn't calculated again for the mean values without four-phonon scattering, with one isotope of each element and in grains, but is held at 0.73 W/(m K).", "By the fitted force constants, the lowest optical mode at Γ is 178 cm⁻¹, with 74% of its kinetic energy on Ni and 22% on O; and the lowest mode of the waves that double the cell, at q = (1/2, 0, 1/2), is 94 cm⁻¹, moving the atoms mostly perpendicular to c, with 61% of its kinetic energy on Ni and 34% on O.", "A separate calculation of its harmonic spectrum, by frozen waves, found no imaginary mode at its own wavevectors.", "The remaining notes are on the crystal's structure and ground state.", "Another structure of this formula, one from our own calculations in space group Imma, lies 34 meV per atom below the crystal.", "The gap depends on the magnetic order: on the k-points of the final runs in r²SCAN+U, an order with opposed spins at +3.9 meV per Ni has a gap about 0.4 eV wider than the given order's."]}, "run_times": {"this_property": ["Drawing of randomly displaced supercells: 2 s on 4 vCPUs (Intel Xeon).", "r²SCAN+U single point, 76 runs (spin-polarised): from 46 s (42 atoms, 50 k-points) to 5.3 min (70 atoms, 72 k-points) on 16 vCPUs (AMD EPYC), summing to 2.6 h.", "phono3py and FourPhonon, phonon Boltzmann transport with three-phonon scattering and randomly sampled four-phonon processes, after a fit of force constants to given forces (14 atoms, 490 three-phonon q-points): 2.5 min on 16 vCPUs (Intel Xeon).", "Together these used 42 vCPU-hours."]}}